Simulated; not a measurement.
{"title": "Selective deposition: Mo(NtBu)₂(NMe₂)₂ [bis(tert-butylimido)bis(dimethylamido)molybdenum] on a layer of the inhibitor Si(nPr)(OMe)₃ [trimethoxy(propyl)silane] on bare W(110)", "layer": {"each_molecule_binds_by": "Si(nPr)(OMe)₃ → SiC₅H₁₃O₂* + CH₂O* + ½ H₂", "molecules_in_the_full_cell": 3, "molecules_per_nm2": 2.0, "note": "The layer is taken as given here, whether or not it would form and last at a process's temperature."}, "notation": "A star marks what is bound to the surface, and an inhibitor's group is written as its formula in square brackets.", "series": [{"series": "Selective deposition: Mo(NtBu)₂(NMe₂)₂ [bis(tert-butylimido)bis(dimethylamido)molybdenum] on a layer of Si(nPr)(OMe)₃ [trimethoxy(propyl)silane] on each surface", "what_changes": "the surface"}, {"series": "Selective deposition: each precursor on a layer of Si(nPr)(OMe)₃ [trimethoxy(propyl)silane] on bare W(110)", "what_changes": "the precursor"}, {"series": "Selective deposition: Mo(NtBu)₂(NMe₂)₂ [bis(tert-butylimido)bis(dimethylamido)molybdenum] on a layer of each inhibitor on bare W(110)", "what_changes": "the inhibitor"}], "method": {"slab": "The slab was cut from the bulk crystal, with 4 atomic layers. The lowest 2 are held at the bulk's places. Its pattern was then repeated in a wider cell. Learned potentials proposed the layer's packing. For this record DFT relaxed all but the 42 held atoms of the slab's 159 (W₈₄Si₃C₁₈H₄₅O₉), in a periodic cell of 12.94 by 12.94 Å at 118° (1.48 nm²) that is 30 Å high. Those atoms and that height are the full layer's.", "dft": "Plane-wave PAW DFT, with a cutoff of 540 eV (around which the plane waves fade out), a 2×2 mesh of k-points shifted from Γ by 0.5 and 0.5 of a step, Gaussian smearing of 0.2 eV and a dipole correction. Each gas is one molecule in a box, at the same cutoff. Structures were converged on r²SCAN+rVV10's own forces, to 0.05 eV/Å, or at worst 0.1, unless a doubt says otherwise, by our optimiser, in which a learned potential only chooses the next point. Each energy is then a single point with a search for lower electronic states, magnetic ones included. The values in optB88-vdW and rev-vdW-DF2 are such single points on r²SCAN+rVV10's structures, and not those methods' own minima or saddles.", "search": "The structures were proposed by the potential PET-MAD (PET-MAD-S 1.6, learned from r²SCAN without spin), with D3(BJ) added. For binding, the whole precursor was dropped on the layer from up to 30 starts, and the lowest were briefly annealed with the layer. A reaction's own start counts as bound too, unless the potential's way in to it has a hump that would hinder it. A lower start behind such a hump is noted, or listed as a reaction if it binds by over 1.8 eV. Each search's energies count from the lowest, in DFT, of a few forms of the layer alone, among them any lower one that it had itself made. These reactions were searched, unless a note says otherwise: the sort that is fastest on the clean face and up to two others, at the roomiest places that the layer leaves, and the likeliest of a few sorts of attack on the inhibitor. For each, the precursor was lowered into the layer from up to 30 starts, held with its bonds half made, and annealed. The lowest structures were climbed to saddles, or scanned along those bonds. Where the top was low, the precursor was also drawn back out by stages, to look for a higher point on its way in. DFT then converged the best path's top and its products, but didn't follow the path between them. A saddle has a negative curvature in DFT along the reacting bonds, and may have soft unstable motions besides. Where none was reached, the top is a structure that springs held, without the springs' energy, which can lie above or below the true saddle. Where the way in has a top too, the values are for the one whose free energy at 500 K is estimated to be higher, and each rate takes whichever is higher by its own method and temperature. A second learned potential also annealed some of the best structures, and its structure is used where DFT found that clearly lower. A lower pose or path, or another reaction altogether, may exist.", "warnings": "The optimiser's points go through the program's interface for dynamics, which can warn of a trajectory's energy whenever the search jumps to an unrelated structure. A real change of electronic state at a given structure shows against its single point, and is then listed as a doubt.", "states": "All of these are r²SCAN+rVV10's, unless a key names another method. An atom's number is its place in the cell, and a bonded neighbour is any atom within about 1.3 times the sum of the covalent radii, which at a saddle can be a mere contact. Energies count from the surface before the step, with any arriving gas far away. Atoms' moments are Hirshfeld's. The dipole is the whole cell's, and is positive where its positive end is on top. The room above a site is the mean distance to the inhibitors' nearest heavy atom from points 1.5, 3 and 4.5 Å above it, each counted up to 6 Å. Positions are those of the precursor and the atoms that hold it, with the vacuum along +z.", "rates": "Rates are by transition-state theory, from each named method's energies on r²SCAN+rVV10's structures, with a value for each temperature. The spread is the range of the methods' logarithms. rev-vdW-DF2 and optB88-vdW are close kin, so their agreement shows little. Gases are ideal, with their translation, rigid rotation, symmetry number and spin. Estimated vibrations come from a rule of ours, which turns a gas's rigid motions into soft vibrations and is fitted to calculated ones, so their prefactors are only typical ones. On 919 calculated states, most of them outside that fit, it misses the free energy's thermal part by 12% on average (about 13-fold in a rate at 280 °C), and by far more with bulky ligands, so it's shifted to match a like calculated state where there is one. For a bulky precursor that is bonded or reacting on an insulator's layer, that shift instead comes from fits of ours to how tightly its structure is held, made on about 4,000 calculated states. With each face left out in turn, they miss those states' thermal part by 5% on average (about threefold in a rate at 250 °C). They're less sure in the most crowded states, and at a top that is no saddle. On a conductor's layer the same fits are used, and are less sure, since they were made on insulators. They're corrected there by half of their mean miss on the clean face, for that precursor or else for others. Every site is taken to cover 0.2 nm², to match the calculated one, to ignore its neighbours and to trap each molecule that strikes it while it's empty. Desorption follows from that by detailed balance. “At once” marks a constant over kT/h, about 10¹³ s⁻¹, where this theory fails and no spread is given. A reaction's rate is how fast an unreacted site is converted for good, if that were its only reaction. A product can fall back until its by-product leaves, or until a further step uses it up, which is assumed to take a second. Only the time that a site spends unreacted is counted, so a rate can exceed that step's. The rate includes the wait for a molecule, so it can't exceed the collisions, and methods that all reach that limit may still differ on the barrier. Tunnelling, other conformers and a weakly bound molecule's free gliding are left out, so the spread isn't the whole error. These are single steps on an ideal face, and not rates of growth."}, "known_errors": ["This method's transition states missed our check against measurements: r²SCAN+rVV10 put 18 of 19, mostly of small molecules on silicon and metals, lower against the gas than experiments do, and was off by 0.38 eV on average (76% of their mean size, or 3.7 decades in a rate at 250 °C), and rev-vdW-DF2 by 0.30 eV (59%). A second check judged r²SCAN+rVV10's mean errors by pass marks that we fixed beforehand. Its measurements are mostly of small molecules, and its desorptions mostly of weakly bound ones, near 200 K. The 55 free-energy barriers to desorption from metals were 22% off, mostly too high, which passes, but is no better than guessing one value for all (rev-vdW-DF2 was 30% off, mostly too low, and misses). Without Au and Ag r²SCAN+rVV10's error is 32%, which would miss. The 31 on bare oxides and graphite were 18% off, which passes (rev-vdW-DF2 was 29% off, and misses). The 20 prefactors of desorption were 1.5 decades off, mostly too high, which only just passes, but is no better than guessing one value for all. The 16 free-energy barriers to a first reaction on metals were 26% off, mostly too low, which misses (rev-vdW-DF2 was 26% off, mostly too low, and misses). The 14 free-energy barriers to a layer's decomposition on metals were 51% off, mostly too high, which misses, and is no better than guessing one value for all (rev-vdW-DF2 was 50% off, and misses). The worst was four times too high, in a perfect layer that left its fragments no free site, and 3 more layers gave no value. The 10 chances that a precursor reacts at a collision were 4.2 decades off, too high in 8, which misses, and is no better than guessing one value for all (rev-vdW-DF2 was 4.0 decades off, too high in 8, and misses). About half of those references are our estimates from the dose that saturates a face, whereas the calculation is for its best site. The 12 chances that H₂ or CH₄ reacts at a collision with a metal were 1.6 decades off, too high in 12, which passes (rev-vdW-DF2 was 1.0 decades off, too high in 10, and passes). The 43 full layers' densities were 27% off, which misses. On metals the outcome was right for 42 of 43 molecules that react on heating, and 18 of 27 that leave whole, which misses. Another 5 of its slowest cases hadn't ended. No rate was checked for a precursor of Mo, Ru or Hf, on a native oxide, or for any precursor on a layer.", "The layer is one packing in a small periodic cell, on an ideal slab, and a missing molecule repeats in every cell. A real layer has a range of gaps, and boundaries and dirt, and can spread aside to make room. A co-reactant can also change it, as by hydrolysing a silane's remaining ligands. So these numbers don't say whether a real film grows. No barrier in a layer has been checked against a measurement.", "Forty cases on layers were searched again, from another seed and with twice the effort. In r²SCAN+rVV10, 76 bound states moved by 0.06 eV on average (5% of the binding), and three were lower by 0.2 to 0.9 eV. 126 reactions' tops moved by 0.15 eV (13% of their mean distance from the gas's level): 12 were lower by 0.2 to 1.3 eV, and 14 higher by 0.2 to 1.0. So the fastest rate at 250 °C moved over a hundredfold on 17 of 75 faces. Both searches share their potentials and their rules for sites, and can miss the same path.", "Outside the rates, energies are electronic ones, extrapolated to no smearing, with no zero-point, thermal or entropy terms and no spin–orbit coupling. They hold for this slab and coverage, and the slab's size wasn't varied for this case.", "These are calculated steps on ideal slabs, and no forecast of whether or where a film grows, even where the methods agree. A rule that we built on such steps called 22 of 50 published cases of selective deposition rightly (44%), where always saying “no selectivity” gets 25."], "on_the_full_layer": {"the_layer_alone": {"room_above_the_roomiest_site_Å": 2.2, "work_function_eV": 2.88, "dipole_e_Å": 1.77}, "binding": {"value": {"quantity": "adsorption energy of the whole precursor, which is negative where it binds", "eV": {"r²SCAN+rVV10": -0.9, "optB88-vdW": -1.17, "rev-vdW-DF2": -0.76}, "agreement": "The slab's 3 methods with dispersion agree on the sign, and span 0.41 eV, or 46% of r²SCAN+rVV10's value."}, "held_by": "no bond or hydrogen bond, going by distances", "shortest_distances_Å": {"its H to an inhibitor's H": 2.06}, "height_of_its_Mo_above_the_undisturbed_layer's_highest_heavy_atom_Å": 1.5, "bader_charge_of_the_bound_molecule_e": 0.0}, "reactions": [{"sort": "scission of its Mo–NMe₂ bond", "equation": "Mo(NtBu)₂(NMe₂)₂ → Mo(NtBu)₂(NMe₂)* + NMe₂*"}, {"sort": "scission of its Mo–NtBu bond", "equation": "Mo(NtBu)₂(NMe₂)₂ → Mo(NtBu)(NMe₂)₂* + NtBu*"}, {"sort": "an attack at the O that anchors the inhibitor, with a ligand going to the face's W", "equation": "[CH₂O]* + Mo(NtBu)₂(NMe₂)₂ → NMe₂* + [CH₂O]Mo(NtBu)₂(NMe₂)*", "outcome": "DFT converged a saddle. On the way in between the inhibitors, the potential found no hump that lay above both its own top of the reaction and a level 1.1 eV under the gas.", "doubts": ["Some of these results are doubtful; see the notes after them."], "values": [{"quantity": "energy of the saddle, from the layer and the gas apart", "eV": {"r²SCAN+rVV10": 1.6, "optB88-vdW": 1.43, "rev-vdW-DF2": 2.0}, "agreement": "The slab's 3 methods with dispersion agree on the sign, and span 0.57 eV, or 36% of r²SCAN+rVV10's value."}, {"quantity": "barrier, from the bound precursor to the saddle", "eV": {"r²SCAN+rVV10": 2.49, "optB88-vdW": 2.6, "rev-vdW-DF2": 2.76}, "agreement": "The slab's 3 methods with dispersion span 0.27 eV, or 11% of r²SCAN+rVV10's value."}, {"quantity": "reaction energy with all the products on the surface, from the layer and the gas apart", "eV": {"r²SCAN+rVV10": 1.04, "optB88-vdW": 0.88, "rev-vdW-DF2": 1.35}, "agreement": "The slab's 3 methods with dispersion agree on the sign, and span 0.47 eV, or 45% of r²SCAN+rVV10's value."}], "states": [{"state": "the reaction's top", "energy_eV": 1.6, "lengths_Å": {"Mo160–O157": 2.17, "Mo160–N190": 3.07, "N190–W83": 2.13}, "height_of_its_Mo_above_the_undisturbed_layer's_highest_heavy_atom_Å": -1.5, "bonded_neighbours_Å": {"W83": "N190 2.13, O107 2.17, 10 W at 2.68 to 3.33", "O157": "C156 1.44, Mo160 2.17, W78 2.25", "Mo160": "N179 1.75, N165 1.76, N199 1.99, O157 2.17", "N190": "C191 1.45, C189 1.46, W83 2.13"}, "bader_charges_e": {"W83": 0.66, "O157": -1.15, "Mo160": 2.23, "N190": -1.16}, "work_function_eV": 2.34, "dipole_e_Å": 2.22}, {"state": "the products on the surface", "energy_eV": 1.04, "lengths_Å": {"Mo160–O157": 1.95, "Mo160–N190": 4.76, "N190–W83": 2.23}, "height_of_its_Mo_above_the_undisturbed_layer's_highest_heavy_atom_Å": -0.9, "bonded_neighbours_Å": {"W83": "O107 2.17, N190 2.23, 10 W at 2.63 to 3.27", "O157": "C156 1.46, Mo160 1.95", "Mo160": "N165 1.76, N179 1.77, N199 1.97, O157 1.95", "N190": "C189 1.46, C191 1.47, W83 2.23, W84 2.26"}, "bader_charges_e": {"W83": 0.49, "O157": -1.13, "Mo160": 2.3, "N190": -1.19}, "work_function_eV": 2.47, "dipole_e_Å": 2.11}], "positions_Å": {"the reaction's top": "W78 -3.14 7.07 12.81; W83 -3.38 9.92 12.99; C156 -4.89 7.19 14.43; O157 -3.58 7.18 15.01; Mo160 -3.31 7.85 17.06; C161 -4.92 7.23 20.31; C162 -5.07 6.33 19.08; C163 -6.53 5.94 18.94; C164 -4.24 5.05 19.23; N165 -4.64 7.05 17.89; H166 -5.66 8.03 20.29; H167 -3.93 7.68 20.36; H168 -5.09 6.64 21.21; H169 -6.87 5.46 19.86; H170 -7.16 6.81 18.75; H171 -6.66 5.23 18.13; H172 -4.44 4.38 18.40; H173 -4.49 4.54 20.16; H174 -3.18 5.28 19.23; C175 -0.42 5.43 18.57; C176 -0.83 6.90 18.75; C177 -1.34 7.08 20.19; C178 0.40 7.83 18.59; N179 -1.82 7.25 17.75; H180 -1.27 4.77 18.75; H181 -0.05 5.23 17.57; H182 0.36 5.18 19.30; H183 -1.74 8.09 20.32; H184 -2.11 6.36 20.45; H185 -0.50 6.95 20.87; H186 0.23 8.76 19.12; H187 0.59 8.06 17.54; H188 1.29 7.35 19.01; C189 -2.98 11.10 15.72; N190 -3.83 10.11 15.06; C191 -5.13 10.07 15.70; H192 -3.46 11.49 16.62; H193 -2.02 10.69 16.03; H194 -2.76 11.95 15.06; H195 -5.38 11.01 16.20; H196 -5.22 9.29 16.47; H197 -5.93 9.85 14.99; C198 -4.45 10.10 18.80; N199 -3.30 9.51 18.15; C200 -2.10 10.22 18.55; H201 -5.35 9.52 18.61; H202 -4.62 11.13 18.45; H203 -4.29 10.16 19.89; H204 -1.24 9.89 17.98; H205 -1.89 10.07 19.62; H206 -2.22 11.30 18.40"}, "notes_on_the_results": {"doubts": ["Its saddle wasn't followed down to the reactants and the products."]}}], "not_searched": ["The clean face's reaction Mo(NtBu)₂(NMe₂)₂ → C₁₂H₂₉MoN₄* + H*, by C–H scission wasn't searched here."], "rates": {"celsius": [150, 250, 350], "gas_pressure_Pa": 10, "log10_collisions_with_a_site_per_second": [4.2, 4.1, 4.1], "the_whole_molecule": {"vibrations": "estimated", "entropy_of_adsorption_J_per_mol_K_at_250_C_and_1_bar": -226, "desorption": {"log10_prefactor_per_second_at_250_C": 19.7, "arrhenius_activation_energy_eV_at_250_C": {"r²SCAN+rVV10": 0.78, "optB88-vdW": 1.06}, "log10_rate_constant_per_second": {"r²SCAN+rVV10": [10.4, 12.2, "at once"], "rev-vdW-DF2": [12.0, "at once", "at once"], "optB88-vdW": [7.1, 9.5, 11.2], "spread": [4.9, null, null]}}, "log10_share_of_sites_taken_if_it_did_not_react": {"r²SCAN+rVV10": [-6.2, -8.1, -9.3], "rev-vdW-DF2": [-7.9, -9.4, -10.4], "optB88-vdW": [-3.0, -5.4, -7.1], "spread": [4.9, 4.0, 3.3]}}, "reactions": [{"equation": "Mo(NtBu)₂(NMe₂)₂ → Mo(NtBu)₂(NMe₂)* + NMe₂*"}, {"equation": "Mo(NtBu)₂(NMe₂)₂ → Mo(NtBu)(NMe₂)₂* + NtBu*"}, {"equation": "[CH₂O]* + Mo(NtBu)₂(NMe₂)₂ → NMe₂* + [CH₂O]Mo(NtBu)₂(NMe₂)*, where the inhibitor's group is in square brackets", "note": "By r²SCAN+rVV10 at 150 °C its product mostly falls back, so its rate rests on the assumed further step, and would be higher if that is quicker.", "vibrations": "estimated", "over_its_transition_state_from_the_bound_molecule": {"log10_prefactor_per_second_at_250_C": 7.7, "arrhenius_activation_energy_eV_at_250_C": {"r²SCAN+rVV10": 2.35, "rev-vdW-DF2": 2.62, "optB88-vdW": 2.46}, "log10_rate_constant_per_second": {"r²SCAN+rVV10": [-20.3, -15.0, -11.4], "rev-vdW-DF2": [-23.5, -17.5, -13.5], "optB88-vdW": [-21.6, -16.0, -12.2], "spread": [3.2, 2.5, 2.1]}}, "log10_reverse_rate_constant_per_second": {"r²SCAN+rVV10": [4.3, 5.7, 6.6], "rev-vdW-DF2": [3.1, 4.7, 5.8], "optB88-vdW": [4.3, 5.7, 6.6], "spread": [1.2, 1.0, 0.8]}, "log10_rate_of_first_reaching_its_product_per_site_per_second": {"r²SCAN+rVV10": [-26.6, -23.1, -20.7], "rev-vdW-DF2": [-31.3, -26.9, -23.9], "optB88-vdW": [-24.6, -21.5, -19.3], "spread": [6.7, 5.4, 4.6]}, "log10_rate_per_site_per_second_if_it_were_the_only_reaction": {"r²SCAN+rVV10": [-30.9, -28.7, -27.3], "rev-vdW-DF2": [-34.5, -31.7, -29.7], "optB88-vdW": [-28.9, -27.2, -26.0], "spread": [5.6, 4.5, 3.7]}}]}}, "on_the_layer_with_one_molecule_missing": {"the_layer_alone": {"room_above_the_roomiest_site_Å": 4.3, "work_function_eV": 3.3, "dipole_e_Å": 1.42}, "binding": {"value": {"quantity": "adsorption energy of the whole precursor, which is negative where it binds", "eV": {"r²SCAN+rVV10": -1.95, "optB88-vdW": -1.64, "rev-vdW-DF2": -1.35}, "agreement": "The slab's 3 methods with dispersion agree on the sign, and span 0.60 eV, or 31% of r²SCAN+rVV10's value."}, "held_by": "bonding of its N to the face's W and bonding of its Mo to the face's W", "shortest_distances_Å": {"its N to the face's W": 2.03}, "height_of_its_Mo_above_the_undisturbed_layer's_highest_heavy_atom_Å": -2.6, "bader_charge_of_the_bound_molecule_e": -0.82, "notes_on_the_results": {"doubts": ["The search met a form of the layer that lies 0.20 eV below the one that it was given, and its energies count from that."]}}, "reactions": [{"sort": "scission of its Mo–NMe₂ bond", "equation": "Mo(NtBu)₂(NMe₂)₂ → Mo(NtBu)₂(NMe₂)* + NMe₂*", "outcome": "DFT converged a saddle.", "doubts": ["Some of these results are doubtful; see the notes after them."], "values": [{"quantity": "energy of the saddle, from the layer and the gas apart", "eV": {"r²SCAN+rVV10": -1.49, "optB88-vdW": -1.13, "rev-vdW-DF2": -0.91}, "agreement": "The slab's 3 methods with dispersion agree on the sign, and span 0.58 eV, or 39% of r²SCAN+rVV10's value."}, {"quantity": "barrier, from the bound precursor to the saddle", "eV": {"r²SCAN+rVV10": 0.46, "optB88-vdW": 0.51, "rev-vdW-DF2": 0.44}, "agreement": "The slab's 3 methods with dispersion span 0.07 eV, or 15% of r²SCAN+rVV10's value."}, {"quantity": "that top less the same reaction's on the clean face, each from its own reactants apart, in its own cell and at its own best site, which needn't be the same one", "eV": {"r²SCAN+rVV10": 3.95, "optB88-vdW": 3.66, "rev-vdW-DF2": 3.84}, "agreement": "The slab's 3 methods with dispersion agree on the sign, and span 0.29 eV, or 7% of r²SCAN+rVV10's value."}, {"quantity": "reaction energy with all the products on the surface, from the layer and the gas apart", "eV": {"r²SCAN+rVV10": -2.0, "optB88-vdW": -1.58, "rev-vdW-DF2": -1.35}, "agreement": "The slab's 3 methods with dispersion agree on the sign, and span 0.65 eV, or 32% of r²SCAN+rVV10's value."}], "states": [{"state": "the reaction's top", "energy_eV": -1.49, "lengths_Å": {"Mo135–N165": 2.47, "Mo135–W77": 3.03, "N165–W76": 2.25}, "height_of_its_Mo_above_the_undisturbed_layer's_highest_heavy_atom_Å": -2.7, "bonded_neighbours_Å": {"W76": "N165 2.25, 10 W at 2.68 to 3.21, Mo135 2.82", "W77": "N174 2.22, 10 W at 2.69 to 3.29, Mo135 3.03", "Mo135": "N140 1.81, N154 1.91, N174 2.09, N165 2.47, H171 2.12, C166 2.62, W76 2.82, W73 2.98, W77 3.03", "N165": "C166 1.46, C164 1.48, W76 2.25, W75 2.48, Mo135 2.47"}, "bader_charges_e": {"W76": 0.14, "W77": 0.28, "Mo135": 1.69, "N165": -1.21}, "work_function_eV": 2.79, "dipole_e_Å": 1.86}, {"state": "the products on the surface", "energy_eV": -2.0, "lengths_Å": {"Mo135–N165": 3.3, "Mo135–W77": 2.91, "N165–W76": 2.27}, "height_of_its_Mo_above_the_undisturbed_layer's_highest_heavy_atom_Å": -2.7, "bonded_neighbours_Å": {"W76": "N165 2.27, 10 W at 2.72 to 3.24, Mo135 2.85", "W77": "N174 2.26, 10 W at 2.68 to 3.31, Mo135 2.91", "Mo135": "N140 1.80, N154 1.89, N174 2.07, W73 2.84, W76 2.85, W77 2.91", "N165": "C164 1.46, C166 1.46, W75 2.13, W76 2.27"}, "bader_charges_e": {"W76": 0.19, "W77": 0.23, "Mo135": 1.52, "N165": -1.22}, "work_function_eV": 2.86, "dipole_e_Å": 1.8}], "notes_on_the_results": {"doubts": ["Its saddle wasn't followed down to the reactants and the products.", "Its own way in had a hump, which isn't counted, since in the learned potential another pose gets to the face more easily. No path between the two was searched.", "The search met a form of the layer that lies 0.20 eV below the one that it was given, and its energies count from that."]}}, {"sort": "scission of its Mo–NtBu bond", "equation": "Mo(NtBu)₂(NMe₂)₂ → Mo(NtBu)(NMe₂)₂* + NtBu*", "outcome": "DFT converged a saddle, which in the learned potential leads from the whole precursor to the products.", "values": [{"quantity": "energy of the saddle, from the layer and the gas apart", "eV": {"r²SCAN+rVV10": -0.19, "optB88-vdW": 0.2, "rev-vdW-DF2": 0.35}, "agreement": "The slab's 3 methods with dispersion disagree on the sign, and span 0.54 eV, or 284% of r²SCAN+rVV10's value."}, {"quantity": "barrier, from the bound precursor to the saddle", "eV": {"r²SCAN+rVV10": 1.76, "optB88-vdW": 1.84, "rev-vdW-DF2": 1.7}, "agreement": "The slab's 3 methods with dispersion span 0.14 eV, or 8% of r²SCAN+rVV10's value."}, {"quantity": "that top less the same reaction's on the clean face, each from its own reactants apart, in its own cell and at its own best site, which needn't be the same one", "eV": {"r²SCAN+rVV10": 4.99, "optB88-vdW": 4.69, "rev-vdW-DF2": 4.8}, "agreement": "The slab's 3 methods with dispersion agree on the sign, and span 0.30 eV, or 6% of r²SCAN+rVV10's value."}, {"quantity": "reaction energy with all the products on the surface, from the layer and the gas apart", "eV": {"r²SCAN+rVV10": -1.56, "optB88-vdW": -1.03, "rev-vdW-DF2": -0.89}, "agreement": "The slab's 3 methods with dispersion agree on the sign, and span 0.67 eV, or 43% of r²SCAN+rVV10's value."}], "states": [{"state": "the reaction's top", "energy_eV": -0.19, "lengths_Å": {"Mo135–N154": 2.54, "Mo135–W76": 2.76, "N154–W76": 2.14}, "height_of_its_Mo_above_the_undisturbed_layer's_highest_heavy_atom_Å": -2.7, "bonded_neighbours_Å": {"W76": "N154 2.14, 10 W at 2.66 to 3.20, Mo135 2.76", "Mo135": "N140 1.81, N165 2.06, N174 2.13, N154 2.54, H168 2.05, C164 2.44, W76 2.76, W77 2.97, W73 3.05", "N154": "C151 1.50, W76 2.14, W75 2.19, Mo135 2.54"}, "bader_charges_e": {"W76": 0.19, "Mo135": 1.57, "N154": -1.27}, "work_function_eV": 2.79, "dipole_e_Å": 1.86}, {"state": "the products on the surface", "energy_eV": -1.56, "lengths_Å": {"Mo135–N154": 3.61, "Mo135–W76": 2.71, "N154–W76": 2.18}, "height_of_its_Mo_above_the_undisturbed_layer's_highest_heavy_atom_Å": -2.8, "bonded_neighbours_Å": {"W76": "N154 2.18, Mo135 2.71, 10 W at 2.78 to 3.29", "Mo135": "N140 1.81, N165 2.04, N174 2.05, H168 2.16, C164 2.51, W76 2.71, W77 2.80, W73 2.94", "N154": "C151 1.51, W75 2.08, W80 2.09, W76 2.18"}, "bader_charges_e": {"W76": 0.25, "Mo135": 1.38, "N154": -1.33}, "work_function_eV": 2.9, "dipole_e_Å": 1.76}], "notes_on_the_results": {"doubts": ["Its own way in had a hump, which isn't counted, since in the learned potential another pose gets to the face more easily. No path between the two was searched.", "The search met a form of the layer that lies 0.20 eV below the one that it was given, and its energies count from that."]}}, {"sort": "an attack at the O that anchors the inhibitor, with a ligand going to the face's W", "equation": "[CH₂O]* + Mo(NtBu)₂(NMe₂)₂ → NMe₂* + [CH₂O]Mo(NtBu)₂(NMe₂)*", "outcome": "DFT converged a saddle. On the way in between the inhibitors, the potential found no hump that lay above both its own top of the reaction and a level 1.1 eV under the gas.", "doubts": ["Some of these results are doubtful; see the notes after them."], "values": [{"quantity": "energy of the saddle, from the layer and the gas apart", "eV": {"r²SCAN+rVV10": -0.61, "optB88-vdW": -0.7, "rev-vdW-DF2": -0.28}, "agreement": "The slab's 3 methods with dispersion agree on the sign, and span 0.42 eV, or 69% of r²SCAN+rVV10's value."}, {"quantity": "barrier, from the bound precursor to the saddle", "eV": {"r²SCAN+rVV10": 1.34, "optB88-vdW": 0.94, "rev-vdW-DF2": 1.07}, "agreement": "The slab's 3 methods with dispersion span 0.40 eV, or 30% of r²SCAN+rVV10's value."}, {"quantity": "reaction energy with all the products on the surface, from the layer and the gas apart", "eV": {"r²SCAN+rVV10": -1.75, "optB88-vdW": -1.84, "rev-vdW-DF2": -1.4}, "agreement": "The slab's 3 methods with dispersion agree on the sign, and span 0.44 eV, or 25% of r²SCAN+rVV10's value."}], "states": [{"state": "the reaction's top", "energy_eV": -0.61, "lengths_Å": {"Mo135–O132": 2.1, "Mo135–N165": 3.0, "N165–W77": 2.12}, "height_of_its_Mo_above_the_undisturbed_layer's_highest_heavy_atom_Å": -1.1, "bonded_neighbours_Å": {"W77": "N165 2.12, 10 W at 2.73 to 3.25", "O132": "C131 1.45, Mo135 2.10, W78 2.21", "Mo135": "N154 1.74, N140 1.77, N174 1.94, O132 2.10", "N165": "C164 1.44, C166 1.45, W77 2.12"}, "bader_charges_e": {"W77": 0.39, "O132": -1.16, "Mo135": 2.26, "N165": -1.16}, "work_function_eV": 2.73, "dipole_e_Å": 1.9}, {"state": "the products on the surface", "energy_eV": -1.75, "lengths_Å": {"Mo135–O132": 2.01, "Mo135–N165": 4.74, "N165–W77": 2.22}, "height_of_its_Mo_above_the_undisturbed_layer's_highest_heavy_atom_Å": -0.8, "bonded_neighbours_Å": {"W77": "N165 2.22, 10 W at 2.69 to 3.26", "O132": "C131 1.46, Mo135 2.01, W78 2.38", "Mo135": "N154 1.75, N140 1.76, N174 1.95, O132 2.01", "N165": "C164 1.47, C166 1.47, W76 2.20, W77 2.22"}, "bader_charges_e": {"W77": 0.28, "O132": -1.14, "Mo135": 2.27, "N165": -1.19}, "work_function_eV": 2.6, "dipole_e_Å": 2.0}], "positions_Å": {"the reaction's top": "W77 10.05 4.35 12.77; W78 9.91 7.14 12.79; C131 7.71 7.16 14.48; O132 9.05 6.71 14.78; Mo135 9.22 6.12 16.79; C136 10.65 5.27 20.13; C137 10.64 4.31 18.93; C138 9.68 3.15 19.25; C139 12.06 3.76 18.71; N140 10.16 4.99 17.76; H141 9.65 5.67 20.29; H142 11.34 6.10 19.95; H143 10.98 4.74 21.03; H144 9.63 2.45 18.40; H145 10.03 2.60 20.13; H146 8.68 3.53 19.44; H147 12.74 4.57 18.44; H148 12.08 3.01 17.92; H149 12.43 3.30 19.63; C150 11.47 8.71 18.22; C151 9.94 8.80 18.26; C152 9.44 8.77 19.71; C153 9.48 10.09 17.58; N154 9.38 7.69 17.53; H155 11.92 9.53 18.79; H156 11.82 7.76 18.63; H157 11.83 8.78 17.18; H158 8.35 8.80 19.72; H159 9.77 7.87 20.22; H160 9.81 9.64 20.24; H161 9.83 10.14 16.55; H162 9.87 10.96 18.12; H163 8.39 10.14 17.59; C164 11.77 4.52 15.21; N165 10.41 4.17 14.85; C166 10.14 2.86 15.42; H167 12.52 3.78 14.86; H168 12.04 5.52 14.78; H169 11.90 4.63 16.29; H170 10.75 2.06 14.90; H171 9.09 2.59 15.34; H172 10.46 2.81 16.47; C173 7.11 4.35 16.68; N174 7.40 5.64 17.26; C175 6.64 5.97 18.44; H176 7.16 3.53 17.42; H177 7.83 4.13 15.88; H178 6.13 4.35 16.20; H179 6.90 6.97 18.78; H180 6.84 5.26 19.26; H181 5.57 5.94 18.22"}, "notes_on_the_results": {"doubts": ["Its saddle wasn't followed down to the reactants and the products.", "The search met a form of the layer that lies 0.20 eV below the one that it was given, and its energies count from that."]}}], "not_searched": ["The clean face's reaction Mo(NtBu)₂(NMe₂)₂ → C₁₂H₂₉MoN₄* + H*, by C–H scission wasn't searched here."], "rates": {"celsius": [150, 250, 350], "gas_pressure_Pa": 10, "log10_collisions_with_a_site_per_second": [4.2, 4.1, 4.1], "the_whole_molecule": {"vibrations": "estimated", "entropy_of_adsorption_J_per_mol_K_at_250_C_and_1_bar": -356, "desorption": {"log10_prefactor_per_second_at_250_C": 26.5, "arrhenius_activation_energy_eV_at_250_C": {"r²SCAN+rVV10": 1.93, "optB88-vdW": 1.62}, "log10_rate_constant_per_second": {"r²SCAN+rVV10": [3.5, 7.9, 10.9], "rev-vdW-DF2": [10.7, "at once", "at once"], "optB88-vdW": [7.2, 10.9, "at once"], "spread": [7.2, null, null]}}, "log10_share_of_sites_taken_if_it_did_not_react": {"r²SCAN+rVV10": [-0.1, -3.8, -6.8], "rev-vdW-DF2": [-6.5, -9.6, -11.7], "optB88-vdW": [-3.0, -6.8, -9.3], "spread": [6.4, 5.8, 4.9]}}, "reactions": [{"equation": "Mo(NtBu)₂(NMe₂)₂ → Mo(NtBu)₂(NMe₂)* + NMe₂*", "note": "By r²SCAN+rVV10 at 150 °C its product mostly falls back, so its rate rests on the assumed further step, and would be higher if that is quicker, as when its parts move apart on the metal or one of them desorbs.", "vibrations": "estimated", "over_its_transition_state_from_the_bound_molecule": {"log10_prefactor_per_second_at_250_C": 13.0, "log10_rate_constant_per_second": {"r²SCAN+rVV10": [7.0, 8.2, 9.0], "rev-vdW-DF2": [7.3, 8.4, 9.1], "optB88-vdW": [6.5, 7.7, 8.5], "spread": [0.8, 0.7, 0.6]}}, "log10_rate_per_site_per_second_if_it_were_the_only_reaction": {"r²SCAN+rVV10": [1.1, -2.9, -6.0], "rev-vdW-DF2": [-5.9, -9.1, -11.2], "optB88-vdW": [-3.2, -6.9, -9.4], "spread": [7.0, 6.2, 5.2]}}, {"equation": "Mo(NtBu)₂(NMe₂)₂ → Mo(NtBu)(NMe₂)₂* + NtBu*", "note": "By r²SCAN+rVV10 at 350 °C its product mostly falls back, so its rate rests on the assumed further step, and would be higher if that is quicker, as when its parts move apart on the metal or one of them desorbs.", "vibrations": "estimated", "over_its_transition_state_from_the_bound_molecule": {"log10_prefactor_per_second_at_250_C": 12.7, "log10_rate_constant_per_second": {"r²SCAN+rVV10": [-8.7, -4.6, -1.8], "rev-vdW-DF2": [-8.0, -4.0, -1.3], "optB88-vdW": [-9.7, -5.4, -2.5], "spread": [1.7, 1.4, 1.2]}}, "log10_rate_per_site_per_second_if_it_were_the_only_reaction": {"r²SCAN+rVV10": [-8.8, -8.5, -9.8], "rev-vdW-DF2": [-14.5, -14.0, -15.2], "optB88-vdW": [-12.7, -12.6, -14.1], "spread": [5.7, 5.5, 5.4]}}, {"equation": "[CH₂O]* + Mo(NtBu)₂(NMe₂)₂ → NMe₂* + [CH₂O]Mo(NtBu)₂(NMe₂)*, where the inhibitor's group is in square brackets", "note": "By r²SCAN+rVV10 at 250 °C its product mostly falls back, so its rate rests on the assumed further step, and would be higher if that is quicker.", "vibrations": "estimated", "over_its_transition_state_from_the_bound_molecule": {"log10_prefactor_per_second_at_250_C": 17.4, "arrhenius_activation_energy_eV_at_250_C": {"r²SCAN+rVV10": 1.3, "rev-vdW-DF2": 1.03, "optB88-vdW": 0.9}, "log10_rate_constant_per_second": {"r²SCAN+rVV10": [1.9, 4.9, 6.9], "rev-vdW-DF2": [5.1, 7.4, 9.0], "optB88-vdW": [6.6, 8.7, 10.1], "spread": [4.7, 3.8, 3.2]}}, "log10_reverse_rate_constant_per_second": {"r²SCAN+rVV10": [-1.2, 1.5, 3.4], "rev-vdW-DF2": [-0.9, 1.7, 3.5], "optB88-vdW": [-1.2, 1.5, 3.4], "spread": [0.3, 0.2, 0.1]}, "log10_rate_of_first_reaching_its_product_per_site_per_second": {"r²SCAN+rVV10": [1.8, 1.0, 0.0], "rev-vdW-DF2": [-1.4, -2.2, -2.6], "optB88-vdW": [3.5, 1.9, 0.8], "spread": [4.9, 4.1, 3.4]}, "log10_rate_per_site_per_second_if_it_were_the_only_reaction": {"r²SCAN+rVV10": [1.8, -0.5, -3.3], "rev-vdW-DF2": [-1.5, -3.9, -6.2], "optB88-vdW": [3.5, 0.4, -2.6], "spread": [5.0, 4.3, 3.6]}}]}}, "run_times": ["annealing of the layer with the learned potential PET-MAD and D3(BJ), 2 runs (134 to 159 atoms): 499 to 557 s each on 16 vCPUs (AMD EPYC).", "search for the precursor's poses on the layer with the learned potential PET-MAD and D3(BJ), 2 runs (181 to 206 atoms): 652 to 1,242 s each on 16 vCPUs (AMD EPYC, Intel Xeon).", "search for the precursor's reaction in the layer with the learned potential PET-MAD and D3(BJ), 6 runs (181 to 206 atoms): 2,961 to 7,117 s each on 16 vCPUs (AMD EPYC).", "r²SCAN+rVV10 relaxation of a molecule in the DFT code, with the learned potential PET-MAD choosing the steps (47 atoms): 57 s on 16 vCPUs (AMD EPYC).", "r²SCAN+rVV10 single point of a molecule in the DFT code, with a search for lower electronic states (47 atoms): 56 s on 16 vCPUs (AMD EPYC).", "r²SCAN+rVV10 relaxation, with the learned potential PET-MAD choosing the steps, 25 runs (134 to 206 atoms): 113 to 2,176 s each on 16 vCPUs (AMD EPYC, Intel Xeon).", "anneals by molecular dynamics, and relaxations with a learned potential, and not DFT, 12 runs (181 to 206 atoms): 55 to 222 s each on one shared H100.", "r²SCAN+rVV10 single point, with a search for lower electronic states, 15 runs (134 to 206 atoms): 1,102 to 5,042 s each on 16 vCPUs (AMD EPYC, Intel Xeon).", "r²SCAN+rVV10 search for a saddle in the DFT code, with the learned potential PET-MAD choosing the steps, 10 runs (181 to 206 atoms): 389 to 5,990 s each on 16 vCPUs (AMD EPYC, Intel Xeon).", "r²SCAN+rVV10 search for a saddle in the DFT code, with the learned potential PET-MAD choosing the steps (206 atoms): 941 s on 32 vCPUs (AMD EPYC).", "r²SCAN+rVV10 single point, with a search for lower electronic states, 2 runs (206 atoms): 372 to 534 s each on 32 vCPUs (AMD EPYC).", "r²SCAN+rVV10 relaxation, with the learned potential PET-MAD choosing the steps (206 atoms): 451 s on 32 vCPUs (AMD EPYC).", "r²SCAN+rVV10 held relaxation, with the learned potential PET-MAD choosing the steps (206 atoms): 381 s on 16 vCPUs (AMD EPYC).", "rev-vdW-DF2 single point, with a search for lower electronic states, 12 runs (134 to 206 atoms): 599 to 2,372 s each on 16 vCPUs (AMD EPYC, Intel Xeon).", "optB88-vdW single point, with a search for lower electronic states, 12 runs (134 to 206 atoms): 634 to 2,647 s each on 16 vCPUs (AMD EPYC, Intel Xeon).", "rev-vdW-DF2 single point of a molecule in the DFT code, with a search for lower electronic states (47 atoms): 29 s on 16 vCPUs (AMD EPYC).", "optB88-vdW single point of a molecule in the DFT code, with a search for lower electronic states (47 atoms): 32 s on 16 vCPUs (AMD EPYC).", "rev-vdW-DF2 single point, with a search for lower electronic states, 3 runs (206 atoms): 357 to 529 s each on 32 vCPUs (AMD EPYC, Intel Xeon).", "optB88-vdW single point, with a search for lower electronic states, 3 runs (206 atoms): 289 to 635 s each on 32 vCPUs (AMD EPYC, Intel Xeon)."]}